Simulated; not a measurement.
{"formula": "Fe2P", "space_group": "P-62m", "property": "relaxed structure and ground state", "method": {"name": "optB88-vdW", "program": "VASP 6.6.1", "in_general": "The crystal is relaxed with density functional theory in VASP, a plane-wave PAW code, using optB88-vdW, a nonlocal van der Waals functional, with spin. DFT starts from a learned potential's guess (PET-MAD or PET-OMat) where that lies near the starting structure, and from the starting structure too where the guess goes far. A few collinear magnetic orders are tried wherever a moment survives, and the relaxation keeps the starting symmetry unless such an order lowers it. All this is at 0 K, for perfectly ordered crystals, without zero-point energy, spin–orbit coupling or a Hubbard U. VASP gives the energies, forces and stresses, and our own optimiser moves the atoms and the cell, with the stress corrected for the finite cutoff.", "caveats": ["This functional's exchange is a GGA's, which makes a magnetic insulator's gap far too narrow, or closes it. In our test rev-vdW-DF2 gave NiCl₂ 1.0 eV, where HSE06 gave 4.2."]}, "notes": ["This functional's exchange is a GGA's, which makes a magnetic insulator's gap far too narrow, or closes it. In our test rev-vdW-DF2 gave NiCl₂ 1.0 eV, where HSE06 gave 4.2."], "structure": {"cell": {"a": 5.805, "c": 3.439}, "sites": [["Fe", "3f", 0.4092, 0, 0], ["Fe", "3g", 0.7423, 0, 0.5], ["P", "1a", 0, 0, 0], ["P", "2d", "1/3", "2/3", 0.5]], "relaxed_in": "optB88-vdW", "starting_structure": "a measured one from the Crystallography Open Database", "before_relaxation": {"space_group": "P-62m", "cell": {"a": 5.868, "c": 3.458}, "sites": [["Fe", "3f", 0.404, 0, 0], ["Fe", "3g", 0.745, 0, 0.5], ["P", "1a", 0, 0, 0], ["P", "2d", "1/3", "2/3", 0.5]]}}, "values": {"volume_Å3_per_atom": 11.15, "density_g_per_cm3": 7.08, "formation_energy_eV_per_atom": -0.412, "band_gap_eV": 0.0, "magnetic_order": "ferromagnetic", "net_spin_moment_μB_per_formula_unit": 2.94, "largest_atomic_spin_moment_μB": 2.17}, "measured": ["Measured at 295 K: a = 5.868 Å and c = 3.458 Å (Fujii et al., Journal of the Physical Society of Japan, 1979; COD 9012615). The relaxed volume is 2.7% smaller. In the measured cell, the relaxed fractional coordinates put every atom within 0.04 Å of its measured place."], "notes_on_the_results": {"notes": ["Relaxed Fe₂P: space group P-62m, 9 atoms in the primitive cell, 11.15 Å³ per atom, 7.08 g/cm³", "Neighbours: Fe1 has 5 P (1 at 2.38 and 4 at 2.46 Å) and 6 Fe (2 at 2.59 and 4 at 2.70 Å). Fe2 has 4 P (2 at 2.19 and 2 at 2.28 Å) and 8 Fe (4 at 2.59 and 4 at 2.70 Å) [FeP₄ tetrahedron, angles 98 to 115°]. P1 has 9 Fe (6 at 2.28 and 3 at 2.38 Å) [PFe₉ tricapped trigonal prism]. P2 has 9 Fe (3 at 2.19 and 6 at 2.46 Å) [PFe₉ tricapped trigonal prism].", "Formation energy: −0.412 eV per atom, from ferromagnetic bcc Fe (space group Im-3m) and black P (space group Cmce; measured enthalpies usually start from red P or else from white P, which lies higher).", "Magnetism: ferromagnetic, with a net moment of 2.94 μB per formula unit (μ₀M = 1.023 T). The moments within atomic spheres, whose radii are about 0.4 of each atom's shortest bond and so grow with it, are Fe1 2.17, Fe2 0.81, P1 −0.04, P2 −0.05 μB.", "This is the lowest state found from 16 collinear starts (one more did not converge). On the structure relaxed from parallel spins, rougher runs with fewer k-points give the states these energies in meV per Fe, by the share of pairs that are opposed: parallel, 0; all of Fe1–Fe1 at 3.44 Å and none at 4.11 Å (2.0 μB on only half of the Fe), +25; none of Fe1–Fe2 at 2.59 Å, none of Fe2–Fe2 at 2.59 Å, half of Fe1–Fe2 at 2.70 Å, none of Fe1–Fe1 at 3.44 Å and 2/3 at 4.11 Å (0.8 to 2.0 μB on only 5/6 of the Fe), +52. With each relaxed and with the full k-points, the best other state lies 8.6 meV per Fe higher. The list leaves out further states, from +63 up.", "Band gap (optB88-vdW): none, so it is a metal. The density of states at the Fermi level, averaged over about 0.1 eV, is 1.00 per eV per atom. Its spin polarisation is 66%, in favour of the minority spin."]}, "run_times": {"this_calculation": ["VASP, optB88-vdW single point, 13 runs (9 atoms): from 64 s (96 k-points, spin-polarised, light settings) to 40 min (324 k-points, spin-polarised, light settings) on 16 vCPUs (AMD EPYC), summing to 94 min.", "VASP, optB88-vdW single point, 9 runs (18 atoms, spin-polarised): from 4.2 min (294 k-points) to 16 min (180 k-points, light settings) on 32 vCPUs, summing to 75 min.", "The learned potential PET-OMat, finite-difference Hessian to precondition DFT's relaxation, 5 runs: from 9 s (18 atoms) to 19 s (9 atoms) on 4 vCPUs, summing to 66 s.", "VASP, optB88-vdW relaxation, 2 runs (9 atoms, spin-polarised, 4 steps): 6.4 min (225 k-points) and 9.4 min (588 k-points) on 16 vCPUs (AMD EPYC).", "VASP, optB88-vdW relaxation, 3 runs (18 atoms, spin-polarised): from 11 min (5×5×5 k-mesh, 6 steps) to 3.5 h (5×5×5 k-mesh, 9 steps) on 32 vCPUs, summing to 4.0 h.", "VASP, optB88-vdW single point, with its SCF unconverged, 2 runs (9 atoms, 243 k-points, spin-polarised, light settings): 42 to 58 min each on 16 vCPUs (AMD EPYC).", "VASP, check of an input that wasn't run, unfinished: 2 s on 16 vCPUs (AMD EPYC).", "VASP, optB88-vdW single point with band energies (9 atoms, 588 k-points, bands at 116 k-points, spin-polarised): 6.1 min on 16 vCPUs (AMD EPYC).", "Together these used 225 vCPU-hours."]}}